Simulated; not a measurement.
{"formula": "YMg5Ag6", "space_group": "P2/m", "property": "Bader charges", "method": {"name": "r²SCAN, with Bader's analysis of the density", "program": "our DFT code", "known_error": "In our tests on over 100 crystals, our DFT code's and VASP's mean charges of an element differed by 0.01 e in the median, and by about 0.3 e at most, in perchlorates, where our DFT code's match a calculation with all the electrons."}, "notes": ["Sites are numbered by element in the order of the structure's list, and are given only where an element's atoms differ by 0.05 e or more.", "A Bader charge is not an oxidation state: in a salt it's usually smaller, and in an alloy it also counts how the atoms share the space.", "Our own script averages the atoms' charges, and gives any maximum of the density on a bond between two like atoms of a non-metal or metalloid to those atoms.", "Electrons between the atoms, as in an electride, count as an atom's unless the density has a maximum there."], "values": {"mean_charges_e": {"Y": 1.62, "Mg": 1.53, "Ag": -1.55}, "charges_of_unlike_sites_e": {"Ag1": -1.65, "Ag2": -1.5}, "mean_basin_volumes_Å3": {"Y": 15.9, "Mg": 6.6, "Ag": 30.3}}, "structure": {"cell": {"a": 4.786, "b": 6.763, "c": 7.506, "beta": 108.37}, "sites": [["Y", "1a", 0, 0, 0], ["Mg", "1b", 0, 0.5, 0], ["Mg", "2m", 0.3289, 0, 0.6595], ["Mg", "2n", 0.3375, 0.5, 0.6782], ["Ag", "2j", 0.5, 0.2621, 0], ["Ag", "4o", 0.1749, 0.2649, 0.3451]], "relaxed_in": "r²SCAN", "starting_structure": "a calculated one from the Alexandria database"}, "ground_state": {"method": "r²SCAN", "program": "our DFT code", "energy_above_hull_meV_per_atom": 29, "magnetic_order": "none"}, "notes_on_the_results": {"notes": ["The remaining notes are on the crystal's structure and ground state.", "The crystal's structure is within 0.1 Å of space group Cmmm."]}, "run_times": {"this_property": ["Our DFT code, r²SCAN single point with Bader charges (12 atoms, 400 k-points): 18 s on 16 vCPUs (AMD EPYC)."]}}